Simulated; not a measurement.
{"formula": "SrHfO3", "space_group": "Pnma", "property": "lattice thermal conductivity", "of": {"temperature_K": 600}, "method": {"name": "the phonons' Boltzmann equation with three-phonon, four-phonon and isotope scattering, and wave-like tunnelling between branches, on forces from r²SCAN", "program": "The DFT code, phono3py 4.13 and FourPhonon 1.3, with our own scripts for the force constants", "known_error": "In our test of r²SCAN near 300 K on 7 crystals with such strongly damped phonons, it was typically a factor of 1.4 from the measured value, and mostly too low."}, "notes": ["The crystal is taken as perfectly ordered, and any mixing of its elements on one kind of site, as in a solid solution, would usually lower the conductivity, and greatly if their masses differ widely.", "The conductivity is a mean over directions, for the perfect lattice as it is at 0 K, whether or not that survives to this temperature.", "The force constants were fitted to the forces in 70 randomly displaced supercells, with Born charges found by perturbation theory with r²SCAN.", "The strongest bonds set the cubic forces' share, which says little of a loosely held atom.", "The carriers' medians are weighted by the heat that each mode carries, and that of the free path needn't be the product of the other two. These medians follow whichever modes still carry the heat, so more scattering can raise them.", "Branches are counted from the lowest at each wavevector.", "The phonons' mesh has 405 wavevectors, and a listed mode's share of the heat is that of all its equivalent wavevectors together. The modes nearest Γ also stand for the longer waves that the mesh misses, so their shares, and those of the lowest frequencies, depend on the mesh. The four-phonon rates are sampled at random, so the lifetime and share of a mode that is scattered mostly that way can be far off.", "Tunnelling between branches is in the conductivity, and is left out of the shares of the heat and of the medians. Tunnelling isn't calculated again for any figure in grains, with one isotope or without four-phonon scattering.", "The grains' walls are taken to scatter every phonon.", "Wavevectors q are in the reciprocal axes of the conventional cell.", "The values leave out spin–orbit coupling.", "The remaining notes are on the crystal's structure and ground state.", "The gap in r²SCAN is typically 20 to 30% too narrow, by our tests.", "With spin–orbit coupling a gap in r²SCAN is usually too narrow, so it needn't be nearer the real one than the gap without."], "caution": "Some of these results are doubtful; see the notes after them.", "structure": {"cell": {"a": 5.798, "b": 8.164, "c": 5.769}, "sites": [["Sr", "4c", 0.0264, 0.25, 0.4943], ["Hf", "4a", 0, 0, 0], ["O", "4c", 0.4848, 0.25, 0.5696], ["O", "8d", 0.2178, 0.5365, 0.7176]], "relaxed_in": "r²SCAN", "starting_structure": "a calculated one from the Materials Project"}, "values": {"conductivity_W_per_m_K": 2.5, "conductivity_by_axis_W_per_m_K": {"a": 2.5, "b": 2.5, "c": 2.5}, "isotopically_pure_conductivity_W_per_m_K": 2.5, "conductivity_in_100_nm_grains_W_per_m_K": 2.2, "lattice_thermal_diffusivity_mm2_per_s": 0.87, "isochoric_heat_capacity_MJ_per_m3_K": 2.86, "heat_carriers": {"median_free_path_nm": 6.3, "median_speed_km_per_s": 2.7, "median_lifetime_ps": 2.4, "percent_of_heat_capacity_that_carries_half_the_heat": 1.2}, "frequency_below_which_heat_is_carried_cm-1": {"50%": 72, "90%": 347}, "percent_of_heat_by_frequency_cm-1": {"0 to 100": 60, "100 to 200": 19, "200 to 300": 7, "300 to 400": 8, "400 to 500": 1, "500 to 600": 4, "over 600": 1}, "percent_of_heat_by_branch": {"1": 18, "2": 19, "3": 19, "4": 2, "5": 1, "6": 1, "7 to 60": 41}, "modes_that_carry_the_most_heat": [{"branch": 3, "at": "q = (1/9, 1/5, 0)", "equivalent_wavevectors": 4, "frequency_cm-1": 63, "speed_km_per_s": 5.8, "lifetime_ps": 6.5, "percent_of_heat": 3.1}, {"branch": 3, "at": "q = (1/9, 0, 0)", "equivalent_wavevectors": 2, "frequency_cm-1": 39, "speed_km_per_s": 5.8, "lifetime_ps": 13, "percent_of_heat": 3.0}, {"branch": 3, "at": "q = (0, 0, 1/9)", "equivalent_wavevectors": 2, "frequency_cm-1": 39, "speed_km_per_s": 5.8, "lifetime_ps": 12, "percent_of_heat": 2.8}, {"branch": 1, "at": "q = (1/9, 1/5, 1/9)", "equivalent_wavevectors": 8, "frequency_cm-1": 39, "speed_km_per_s": 3.0, "lifetime_ps": 10, "percent_of_heat": 2.3}, {"branch": 3, "at": "q = (0, 1/5, 1/9)", "equivalent_wavevectors": 4, "frequency_cm-1": 63, "speed_km_per_s": 5.7, "lifetime_ps": 5.0, "percent_of_heat": 2.3}, {"branch": 3, "at": "q = (1/9, 1/5, 1/9)", "equivalent_wavevectors": 8, "frequency_cm-1": 73, "speed_km_per_s": 5.3, "lifetime_ps": 3.2, "percent_of_heat": 2.1}, {"branch": 1, "at": "q = (1/9, 0, 0)", "equivalent_wavevectors": 2, "frequency_cm-1": 23, "speed_km_per_s": 3.5, "lifetime_ps": 26, "percent_of_heat": 2.1}, {"branch": 2, "at": "q = (0, 0, 1/9)", "equivalent_wavevectors": 2, "frequency_cm-1": 22, "speed_km_per_s": 3.4, "lifetime_ps": 27, "percent_of_heat": 2.1}], "heat_capacity_weighted_anharmonic_linewidth_percent_of_frequency": 6.2, "cubic_forces_at_classical_thermal_displacements_percent_of_harmonic": 20, "four_phonon_percent_of_heat_carrying_phonons_scattering": 18, "tunnelling_percent_of_conductivity": 28}, "measured": ["The measured thermal conductivity of the lattice is 5.2 W/(m K), at 300 K (quoted by van Roekeghem et al., arXiv:1606.03279, 2016).", "Defects scatter too, so a real sample's value tends to lie below a perfect crystal's."], "ground_state": {"method": "r²SCAN", "program": "dft", "energy_above_hull_meV_per_atom": 0, "magnetic_order": "none"}, "notes_on_the_results": {"notes": ["The conductivity would be 17% higher without four-phonon scattering, and unchanged in the relaxation-time approximation.", "Our own correction for the longest sound waves, which phono3py's mesh samples poorly, gives 10% of the conductivity.", "At 600 K its phonons are strongly damped. Heat then also shifts their frequencies, which is left out, and can change the value by a third or more.", "A separate calculation of its harmonic spectrum, by frozen waves, found no imaginary mode at its own wavevectors."]}, "run_times": {"this_property": ["Drawing of randomly displaced supercells: 2 s on 4 vCPUs (AMD EPYC).", "r²SCAN single point, 74 runs: from 9 s (60 atoms, 6 k-points) to 2.2 min (100 atoms, 9 k-points) on 16 vCPUs, summing to 35 min.", "r²SCAN DFPT permittivity and Born charges with their ground state (20 atoms, 36 k-points, 144-point k-mesh for the field's response in a reduced basis): 2.8 min on 16 vCPUs (Intel Xeon).", "phono3py and FourPhonon, phonon Boltzmann transport with three-phonon scattering and randomly sampled four-phonon processes, after a fit of force constants to given forces (20 atoms, 405 three-phonon q-points): 4.7 min on 16 vCPUs (Intel Xeon).", "Together these used 11 vCPU-hours."]}}